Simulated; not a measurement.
{"material": "amorphous SiO₂/largely crystalline HfO₂ with an oxide layer of 75% Be and 25% Th", "family": "dipole layers between amorphous silica and largely crystalline hafnia", "design": {"dopant": "Be", "codopant": "Th", "share": 25}, "added_cations_1e14_per_cm2": {"Be": 5.44, "Th": 1.81}, "method": "Learned potentials made this structure. NEP89 quenched the two films, and PET-MAD relaxed them, and then, with every mass set to 25 u, melted the middle of the stack at 5000 K, held it at 3200 K for 4.5 ps, cooled it to 1400 K in 9 ps and then to 100 K, and relaxed it. r²SCAN at 500 eV (PAW, Γ point, dipole correction) then relaxed it for up to 12 steps, towards 0.12 eV/Å. Atoms tagged 0 stayed where the potentials put them, and those tagged 2 moved as one body. The undoped stacks' and crystalline oxides' values were calculated beforehand in the DFT code, with the same PAW files. A threshold shift is the vacuum step of a blank, which is the same stack with a layer of HfO₂, less this stack's.", "check_against_measurements": "This method missed its check: for six elements, differences between mean shifts were 0.32 V off, where 0.25 was allowed and predicting no change gives 0.44. That supports a large change's direction, and not its size. The other quantities are unchecked. No measured shift was compared for Be. No measured shift was compared for Th.", "limits": "There is no silicon channel, gate metal or fixed charge, and the layer was put at the interface by hand. The potentials have no explicit long-range electrostatics. PET-MAD's energies favour large dipoles more than r²SCAN's do, so it probably exaggerates differences between layers. The slab's free faces can set its gap. The melt's height is fixed by an assumed volume for each oxide, which the added thickness mostly repeats.", "note": "This is one small glass. Its step scatters from glass to glass by 0.6 to 1.2 V, depending on the layer, so only the mean of many is a prediction. A state's shares are as the DFT code divides it among the atoms, and another division would give other shares.", "zero_of_the_shifts": "The blank only adds HfO₂ to HfO₂, which should shift nothing, yet its vacuum step lies 0.26 ± 0.05 V from that of the stack with no layer, for an unknown cause. So the zero of these shifts is unsure by about that much, and those from the blank were mostly more negative than the measured ones. This layer's mean shift is negative from the blank and positive from the stack with no layer, so the calculation doesn't show which way it moves a threshold.", "threshold_shift_of_all_cells_V": {"mean": -0.109, "standard_error": 0.065, "cells": 127, "mean_from_the_stack_with_no_layer": 0.157}, "r2SCAN": {"vacuum_step_hafnia_less_silica_eV": -1.774, "slab_gap_eV": 4.047, "highest_filled_state_shares": {"O": 0.94, "Si": 0.04, "Hf": 0.0, "Be": 0.02, "Th": 0.0}, "lowest_empty_state_shares": {"O": 0.41, "Si": 0.01, "Hf": 0.57, "Be": 0.0, "Th": 0.01}, "threshold_shift_V": 0.391, "largest_force_left_eV_per_angstrom": 0.054, "dopants": {"Be": {"effective_coordination_number": 3.24, "oxygen_bond_angstrom": 1.567, "share_of_its_oxygens_on_Si": 0.71, "share_of_its_oxygens_on_Hf": 0.21}, "Th": {"effective_coordination_number": 6.26, "oxygen_bond_angstrom": 2.388, "share_of_its_oxygens_on_Si": 0.71, "share_of_its_oxygens_on_Hf": 0.5}}, "Si_O_Si_bridges": 38, "oxygens_on_one_Si": 20, "O_O_bonds": 0}, "structure_from_the_learned_potentials": {"cell_angstrom": [10.5, 10.5, 28.0], "elements": "O O O O O O O O Si O Si O O O Si O Si O O Si O Si O O Si Si Si O O O Si O O O Si O Si O O O Si O O O O O O O O Si Si Si Si O Si O O O O Si O O Si O Si O Si O O O Si Si Hf O O Hf Hf O O O O Hf O O O O O Hf O Hf O O O O Hf O O Hf O Hf O Hf O O O O O O Hf O O O O Hf Hf Hf O Hf O O Hf O O O Hf O Hf O O O Hf Hf O O Hf O Hf O O O Hf O Hf O O Be O Be O Be O Th O Th O O Be O Be O Be O", "tags": "001010101101101100101000000111100101010101101000101000101111001110101011212122221212212111121121211212122211222212112122112122122122112111121211111111111111111111", "positions_angstrom": [[5.346, 7.885, 5.457], [6.791, 5.822, 5.858], [8.764, 9.587, 9.528], [0.037, 2.566, 6.673], [7.314, 3.261, 12.241], [3.437, 4.273, 8.092], [8.531, 5.461, 12.084], [1.665, 0.792, 5.705], [4.642, 0.799, 13.528], [7.727, 1.21, 10.632], [1.586, 2.216, 6.467], [7.255, 4.734, 9.908], [2.182, 8.521, 11.622], [2.336, 8.826, 7.204], [8.5, 0.656, 9.292], [1.429, 3.366, 9.59], [7.77, 0.373, 6.306], [4.191, 5.452, 5.834], [9.374, 9.365, 13.728], [1.474, 7.513, 7.68], [2.528, 4.007, 12.216], [8.383, 5.905, 6.127], [7.542, 0.557, 7.901], [5.347, 9.317, 7.654], [9.937, 8.491, 5.917], [5.214, 8.133, 8.768], [2.143, 9.734, 5.842], [0.626, 6.015, 11.778], [7.522, 9.302, 11.891], [4.0, 8.27, 9.786], [0.396, 2.292, 10.34], [5.153, 6.782, 7.853], [8.458, 3.424, 7.993], [1.576, 1.592, 11.338], [2.932, 2.97, 8.907], [3.875, 2.092, 12.883], [5.375, 6.476, 6.256], [0.592, 4.132, 15.82], [8.534, 5.994, 7.752], [5.616, 6.248, 15.366], [9.028, 3.075, 6.495], [7.454, 7.614, 14.081], [9.812, 5.18, 9.729], [8.937, 9.77, 6.007], [1.518, 9.137, 14.084], [9.098, 7.178, 5.381], [3.725, 9.862, 5.401], [1.899, 6.135, 6.9], [10.031, 1.322, 9.291], [8.52, 4.809, 8.863], [7.931, 8.58, 10.452], [2.922, 4.879, 6.661], [5.168, 9.394, 6.025], [10.449, 7.977, 7.372], [2.792, 8.911, 13.049], [0.84, 8.941, 5.138], [6.576, 8.098, 9.684], [9.801, 2.947, 11.275], [8.014, 5.038, 14.707], [9.696, 6.028, 11.12], [6.382, 10.398, 5.592], [2.355, 1.893, 7.854], [2.734, 7.534, 10.465], [3.776, 2.557, 10.226], [7.322, 6.418, 15.093], [8.192, 1.866, 5.798], [2.898, 2.504, 11.657], [2.261, 3.598, 5.869], [1.673, 7.285, 9.268], [8.988, 4.465, 5.643], [1.822, 5.141, 15.75], [7.197, 4.729, 11.553], [3.873, 2.308, 22.437], [3.797, 10.119, 12.82], [2.584, 4.061, 22.807], [5.492, 7.463, 17.122], [1.208, 4.06, 21.337], [0.085, 9.31, 21.04], [7.865, 5.803, 20.846], [7.86, 9.305, 20.846], [5.565, 3.632, 14.694], [3.87, 9.308, 22.437], [9.592, 5.377, 18.038], [5.338, 5.809, 21.039], [5.024, 7.558, 22.858], [6.872, 4.033, 19.345], [2.612, 9.308, 20.854], [7.587, 5.783, 18.588], [1.601, 6.257, 16.952], [5.22, 4.16, 16.614], [6.199, 0.825, 13.187], [7.83, 7.557, 22.798], [9.494, 2.163, 18.038], [5.409, 5.664, 17.937], [1.207, 7.561, 21.338], [9.425, 9.597, 17.755], [2.579, 0.558, 22.808], [2.534, 9.308, 18.702], [1.199, 7.816, 19.102], [3.875, 5.808, 22.435], [8.602, 1.257, 12.994], [6.459, 4.06, 21.332], [6.8, 0.594, 19.107], [10.27, 7.561, 22.862], [5.026, 4.059, 22.859], [2.582, 7.561, 22.81], [1.974, 6.097, 14.464], [3.921, 0.281, 18.458], [9.118, 9.308, 22.429], [2.615, 5.812, 20.853], [0.088, 2.311, 21.041], [5.334, 9.311, 21.042], [6.969, 1.554, 16.587], [9.12, 2.31, 22.43], [5.277, 0.604, 16.937], [7.719, 9.226, 18.722], [5.021, 0.56, 22.861], [2.789, 2.102, 18.744], [7.828, 0.561, 22.794], [10.268, 0.559, 22.858], [2.19, 7.9, 15.634], [6.296, 9.351, 17.136], [7.831, 4.062, 22.807], [4.57, 2.586, 17.71], [6.451, 0.56, 21.329], [7.862, 2.317, 20.846], [7.54, 2.392, 18.441], [0.091, 5.811, 21.046], [10.273, 4.058, 22.86], [1.433, 0.495, 19.187], [1.205, 0.56, 21.336], [9.12, 5.807, 22.432], [1.589, 3.815, 19.111], [8.815, 7.496, 19.011], [6.454, 7.56, 21.328], [3.632, 8.167, 17.168], [0.215, 3.74, 17.718], [3.32, 4.516, 15.851], [1.542, 2.077, 17.191], [2.613, 2.306, 20.855], [10.324, 7.373, 17.725], [5.336, 2.311, 21.041], [0.14, 0.56, 17.014], [7.276, 3.968, 17.011], [1.578, 9.588, 16.903], [7.361, 0.433, 12.124], [4.461, 0.656, 15.163], [8.488, 2.271, 11.663], [9.853, 0.976, 15.3], [8.092, 8.667, 13.239], [6.39, 7.618, 19.069], [7.661, 2.864, 14.537], [9.05, 7.478, 10.772], [4.155, 5.377, 13.441], [0.078, 7.868, 15.716], [3.146, 6.165, 11.238], [1.877, 5.251, 11.523], [3.62, 7.827, 13.985], [10.497, 8.718, 14.433], [5.837, 5.404, 12.136], [9.425, 0.382, 13.93], [7.613, 6.881, 16.687]]}, "structure_after_r2SCAN": {"cell_angstrom": [10.5, 10.5, 28.0], "elements": "O O O O O O O O Si O Si O O O Si O Si O O Si O Si O O Si Si Si O O O Si O O O Si O Si O O O Si O O O O O O O O Si Si Si Si O Si O O O O Si O O Si O Si O Si O O O Si Si Hf O O Hf Hf O O O O Hf O O O O O Hf O Hf O O O O Hf O O Hf O Hf O Hf O O O O O O Hf O O O O Hf Hf Hf O Hf O O Hf O O O Hf O Hf O O O Hf Hf O O Hf O Hf O O O Hf O Hf O O Be O Be O Be O Th O Th O O Be O Be O Be O", "tags": "001010101101101100101000000111100101010101101000101000101111001110101011212122221212212111121121211212122211222212112122112122122122112111121211111111111111111111", "positions_angstrom": [[5.346, 7.885, 5.457], [6.791, 5.822, 5.858], [8.786, 9.526, 9.491], [0.037, 2.566, 6.673], [7.311, 3.156, 12.155], [3.437, 4.273, 8.092], [8.55, 5.369, 12.06], [1.665, 0.792, 5.705], [4.583, 0.635, 13.449], [7.702, 1.129, 10.569], [1.586, 2.216, 6.467], [7.253, 4.713, 9.886], [2.134, 8.391, 11.569], [2.336, 8.826, 7.204], [8.51, 0.594, 9.253], [1.419, 3.345, 9.59], [7.77, 0.373, 6.306], [4.191, 5.452, 5.834], [9.368, 9.193, 13.52], [1.474, 7.513, 7.68], [2.46, 3.871, 12.152], [8.383, 5.905, 6.127], [7.542, 0.557, 7.901], [5.347, 9.317, 7.654], [9.937, 8.491, 5.917], [5.214, 8.133, 8.768], [2.143, 9.734, 5.842], [0.621, 5.955, 11.79], [7.447, 9.226, 11.821], [4.006, 8.215, 9.8], [0.38, 2.23, 10.277], [5.153, 6.782, 7.853], [8.458, 3.424, 7.993], [1.535, 1.466, 11.241], [2.932, 2.97, 8.907], [3.777, 1.914, 12.831], [5.375, 6.476, 6.256], [0.53, 3.719, 15.547], [8.534, 5.994, 7.752], [5.58, 6.078, 15.105], [9.028, 3.075, 6.495], [7.493, 7.428, 13.952], [9.825, 5.154, 9.718], [8.937, 9.77, 6.007], [1.458, 8.956, 14.0], [9.098, 7.178, 5.381], [3.725, 9.862, 5.401], [1.899, 6.135, 6.9], [10.03, 1.268, 9.223], [8.52, 4.809, 8.863], [7.933, 8.524, 10.402], [2.922, 4.879, 6.661], [5.168, 9.394, 6.025], [10.449, 7.977, 7.372], [2.752, 8.754, 12.99], [0.84, 8.941, 5.138], [6.593, 8.052, 9.632], [9.78, 2.864, 11.217], [7.953, 4.799, 14.572], [9.702, 5.981, 11.116], [6.382, 10.398, 5.592], [2.355, 1.893, 7.854], [2.738, 7.431, 10.424], [3.766, 2.496, 10.209], [7.288, 6.202, 14.912], [8.192, 1.866, 5.798], [2.84, 2.377, 11.598], [2.261, 3.598, 5.869], [1.659, 7.234, 9.25], [8.988, 4.465, 5.643], [1.73, 4.768, 15.55], [7.221, 4.647, 11.522], [3.635, 1.849, 22.2], [3.81, 9.914, 12.731], [2.346, 3.602, 22.57], [5.319, 7.082, 16.892], [0.97, 3.601, 21.1], [-0.152, 8.851, 20.804], [7.627, 5.344, 20.61], [7.622, 8.846, 20.609], [5.478, 3.388, 14.554], [3.632, 8.849, 22.201], [9.418, 4.952, 17.801], [5.101, 5.35, 20.803], [4.786, 7.099, 22.622], [6.617, 3.592, 19.114], [2.374, 8.849, 20.618], [7.422, 5.349, 18.364], [1.372, 5.854, 16.743], [5.087, 3.69, 16.488], [6.144, 0.733, 13.115], [7.592, 7.098, 22.562], [9.348, 1.8, 17.857], [5.286, 5.267, 17.673], [0.969, 7.102, 21.102], [9.238, 9.163, 17.526], [2.341, 0.099, 22.572], [2.33, 8.854, 18.49], [0.965, 7.386, 18.87], [3.638, 5.349, 22.198], [8.576, 1.105, 12.877], [6.221, 3.601, 21.095], [6.601, 0.158, 18.87], [10.032, 7.102, 22.626], [4.788, 3.6, 22.623], [2.344, 7.102, 22.574], [1.958, 5.759, 14.3], [3.708, -0.154, 18.29], [8.88, 8.849, 22.193], [2.378, 5.353, 20.617], [-0.15, 1.852, 20.804], [5.096, 8.852, 20.805], [6.765, 1.238, 16.435], [8.882, 1.85, 22.194], [5.134, 0.209, 16.838], [7.544, 8.76, 18.491], [4.784, 0.101, 22.625], [2.589, 1.662, 18.536], [7.59, 0.102, 22.558], [10.031, 0.1, 22.622], [2.037, 7.544, 15.447], [6.125, 8.946, 16.914], [7.593, 3.603, 22.571], [4.385, 2.162, 17.589], [6.214, 0.101, 21.093], [7.624, 1.858, 20.61], [7.403, 1.978, 18.273], [-0.147, 5.352, 20.809], [10.035, 3.599, 22.624], [1.196, 0.059, 18.962], [0.967, 0.101, 21.1], [8.882, 5.348, 22.196], [1.374, 3.379, 18.905], [8.651, 7.06, 18.838], [6.216, 7.101, 21.092], [3.442, 7.724, 17.014], [0.082, 3.358, 17.448], [3.236, 4.196, 15.764], [1.392, 1.666, 16.969], [2.376, 1.847, 20.618], [10.099, 6.964, 17.46], [5.098, 1.852, 20.805], [-0.027, 0.163, 16.884], [7.191, 3.609, 16.839], [1.396, 9.187, 16.726], [7.312, 0.333, 12.036], [4.355, 0.428, 15.061], [8.472, 2.167, 11.58], [9.712, 0.708, 15.201], [8.066, 8.506, 13.097], [6.197, 7.19, 18.854], [7.582, 2.612, 14.426], [9.034, 7.431, 10.803], [4.154, 5.163, 13.325], [-0.063, 7.52, 15.438], [3.123, 6.031, 11.154], [1.839, 5.152, 11.479], [3.521, 7.621, 13.911], [10.436, 8.47, 14.229], [5.862, 5.316, 12.081], [9.385, 0.19, 13.784], [7.537, 6.59, 16.536]]}, "run_times": ["melt and quench of 2 cells with the learned potential PET-MAD, 64 runs (162 atoms): 2,350 to 7,315 s each on 4 vCPUs (AMD EPYC, Intel Xeon).", "r²SCAN relaxation, 128 runs (162 atoms): 141 to 1,270 s each on 16 vCPUs (AMD EPYC, Intel Xeon).", "HSE06 single point, 4 runs (162 atoms): 645 to 1,052 s each on 16 vCPUs (AMD EPYC, Intel Xeon)."]}